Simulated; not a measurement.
{"formula": "Mn2Pd8P", "space_group": "Immm", "property": "magnetic ground state among collinear orders", "method": {"name": "r²SCAN", "program": "dft", "known_error": "On metals of V to Ni other than oxides and halides in our tests, it told rightly whether a magnet has a net moment or is an antiferromagnet in 82 of 96, made strong magnets' net moments 14% too large on average, and gave moments to 13 of 22 that have no magnetic order. Its competing phases and elements may have used any of our builds. Put on one zero, their energies agreed within 0.13 meV per atom in nine of ten, but about one magnetic run in fifty ended in another state."}, "notes": ["The moments are spins alone, and a site's is that within a sphere whose radius is about 0.4 of its atom's shortest bond.", "A label such as Pd2 counts that element's sites, in the structure's order.", "Plain r²SCAN's moments in the antiferromagnetic metals that we tested were about right where the measured ones are large, but 1 to 2 μB too high where those are about 2 μB or less. Plain r²SCAN also gives moments, small or large, to many metals that have no magnetic order."], "caution": "Some of these results are doubtful; see the notes after them.", "values": {"magnetic_order": "antiferromagnetic", "kind_of_order_is_decided_in_this_method": true, "net_moment_μB_per_formula_unit": 0.0, "site_moments_μB": {"Mn": [4.2, -4.2], "Pd2": [0.15, -0.15], "Pd3": [0.08, -0.08]}, "list_of_orders": [{"order": "the ground state's order (spins opposed in none of the Mn–Mn pairs at 3.93 Å, all at 5.01 Å and none at 5.59 Å)", "energy_meV_per_magnetic_atom": -24}, {"order": "spins opposed in half of the Mn–Mn pairs at 3.93 Å, all at 5.01 Å and all at 5.59 Å", "energy_meV_per_magnetic_atom": -8.8}, {"order": "spins opposed in half of the Mn–Mn pairs at 3.93 Å, none at 5.01 Å and all at 5.59 Å", "energy_meV_per_magnetic_atom": -4.0}, {"order": "spins opposed in half of the Mn–Mn pairs at 3.93 Å, none at 5.01 Å and none at 5.59 Å", "energy_meV_per_magnetic_atom": -2.4}, {"order": "parallel spins", "energy_meV_per_magnetic_atom": 0}, {"order": "spins opposed in all of the Mn–Mn pairs at 3.93 Å, all at 5.01 Å and none at 5.59 Å", "energy_meV_per_magnetic_atom": 2.8}]}, "structure": {"cell": {"a": 4.453, "b": 5.59, "c": 13.281}, "sites": [["Mn", "4i", 0, 0, 0.1881], ["Pd", "4g", 0, 0.2493, 0], ["Pd", "4j", 0.5, 0, 0.3118], ["Pd", "8l", 0, 0.2574, 0.3679], ["P", "2c", 0.5, 0.5, 0]], "relaxed_in": "r²SCAN", "starting_structure": "a calculated one from the Alexandria database"}, "ground_state": {"method": "r²SCAN", "program": "dft", "energy_above_hull_meV_per_atom": 60}, "notes_on_the_results": {"notes": ["By their coarse meshes of k-points, the list's energies can be several meV off.", "Spins are parallel out to 4.45 Å, and opposed in all of the Mn–Mn pairs at 5.00 Å and in none at 5.59 Å. The spins form (001) layers 1.6 to 5.0 Å apart, two up and two down.", "This is the lowest state found from ten collinear starts. The list's distances and energies, per Mn, are from rougher runs with fewer k-points, on the structure relaxed from parallel spins. With the two compared states relaxed and with the full k-points, this state lies 22 meV per Mn below parallel spins. The list leaves out further states, from +2.7 up."]}}